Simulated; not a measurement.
{"formula": "Rb2Mo3O9(SeO3)", "space_group": "P6_3", "property": "orbital make-up of the electronic states", "method": {"name": "r²SCAN, with Löwdin's projections of the states", "program": "our DFT code", "known_error": "In our tests on 61 crystals, our DFT code and VASP agreed within 0.05 eV on a centre and 1 point on a share nine times in ten, but another choice of orbitals often changes a share by 10 to 60% of itself, and typically moves a centre by 0.1 eV, or by 0.3 for an early metal's d and 0.7 for a metal's p."}, "notes": ["Our DFT code projects the states on free atoms' orbitals, made orthogonal by Löwdin's method, and our own script averages over energy, so counts and shares are approximate.", "A shell's centre is the mean energy of the middle 80% of its filled states, over all its element's atoms, and its marks are the means around their 10% and 90% points. Its count includes its share of the bonds, so a formally empty shell has one too.", "What a shell has below the lowest energy that is counted, as in the 2s bands of N, O and F, is left out, so its count can be short.", "Energies are from the valence-band top, and states are counted down to −12 eV, or −17 for Rb 4p. A shell may have gaps between its marks, so its centre is a mean and needn't be a level. Weight in a distant band can pull a mark far out, and the centre too.", "The shares of the highest filled and the lowest empty state are means over any states that are degenerate with them. Those within 0.3 eV can differ, since a flatter band nearby can outweigh that state.", "The rest of the states lies in shells that aren't named, such as most elements' outer s, or in no orbital, as between the atoms. Most metals' empty p shells aren't projected on, so their neighbours' counts and shares take in part of that weight.", "These states are calculated without spin–orbit coupling, which would split Rb 4p and Se 4p.", "The remaining notes are on the crystal's structure and ground state.", "The gap in r²SCAN is typically 20 to 30% too narrow, by our tests."], "structure": {"cell": {"a": 7.301, "c": 12.08}, "sites": [["Rb", "2b", "1/3", "2/3", 0], ["Rb", "2b", "1/3", "2/3", 0.3837], ["Mo", "6c", 0.1341, 0.3396, 0.6662], ["Se", "2a", 0, 0, 0.4359], ["O", "6c", 0.0868, 0.5472, 0.6193], ["O", "6c", 0.1178, 0.8723, 0.4958], ["O", "6c", 0.1223, 0.252, 0.1789], ["O", "6c", 0.2015, 0.405, 0.802]], "relaxed_in": "r²SCAN", "starting_structure": "a calculated one from the Materials Project"}, "values": {"filled_shells": {"Rb 4p": {"electrons_per_atom": 6.0, "centre_eV": -8.61, "lower_mark_eV": -8.9, "upper_mark_eV": -8.4}, "Mo 4d": {"electrons_per_atom": 3.4, "centre_eV": -4.09, "lower_mark_eV": -5.7, "upper_mark_eV": -2.4}, "Se 4p": {"electrons_per_atom": 2.1, "centre_eV": -4.19, "lower_mark_eV": -5.7, "upper_mark_eV": -0.8}, "O 2p": {"electrons_per_atom": 4.8, "centre_eV": -2.35, "lower_mark_eV": -5.2, "upper_mark_eV": -0.5}}, "shares_within_0.3_eV_of_the_valence_band_top_percent": {"O 2p": 76, "Se 4p": 10, "Mo 4d": 2, "the rest": 12}, "shares_within_0.3_eV_of_the_conduction_band_bottom_percent": {"Mo 4d": 65, "O 2p": 30, "the rest": 5}, "shares_of_the_highest_filled_state_percent": {"O 2p": 73, "Se 4p": 12, "Mo 4d": 1, "the rest": 14}, "shares_of_the_lowest_empty_state_percent": {"Mo 4d": 66, "O 2p": 29, "the rest": 5}}, "ground_state": {"method": "r²SCAN", "program": "our DFT code", "energy_above_hull_meV_per_atom": 0, "magnetic_order": "none"}, "notes_on_the_results": {"notes": ["The highest energy at which Rb 4p holds most of the states is −8.33 eV, and the next band begins 2.15 eV above that."]}, "run_times": {"this_property": ["Our DFT code, r²SCAN single point with density of states (36 atoms, 48 k-points, 405-point k-mesh for the density of states): 83 s on 16 vCPUs (AMD EPYC)."]}}